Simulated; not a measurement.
{"formula": "CaNb2O6", "space_group": "Pbcn", "property": "shifts of the vibrations at Γ with pressure", "method": {"name": "harmonic modes at Γ, from force constants by perturbation theory in r²SCAN, in cells with 2% less and more volume, with the shape and atoms relaxed", "program": "The DFT code, with our own scripts for the modes and their slopes", "known_error": "In our tests on 14 insulators without moments, half of 62 measured slopes, all under 10 cm⁻¹ per GPa, were met within 0.4, and nine in ten within 1.1."}, "notes": ["A Grüneisen parameter is −d ln ν/d ln V, and a slope is that times the frequency over the bulk modulus, both at zero pressure and 0 K.", "In our tests, two codes' Grüneisen parameters differed by up to 0.15 for lines above 170 cm⁻¹, and mostly by up to 0.4 for those from 90 to 150, and none under 90 was compared. For a line near 90 cm⁻¹ that pressure softens fast, they were −5.9 and −4.4.", "Polar modes are taken at their transverse frequencies.", "The remaining notes are on the crystal's structure and ground state.", "In a wide-gap oxide of Ti, V, Nb, Ta, Mo or W, the gap in r²SCAN is typically 0 to 15% below the measured edge of absorption, by our tests."], "structure": {"cell": {"a": 15.001, "b": 5.783, "c": 5.218}, "sites": [["Ca", "4c", 0, 0.2224, 0.25], ["Nb", "8d", 0.1651, 0.3137, 0.7008], ["O", "8d", 0.0883, 0.0985, 0.5953], ["O", "8d", 0.0997, 0.4305, 0.9913], ["O", "8d", 0.243, 0.3599, 0.3766]], "relaxed_in": "r²SCAN", "starting_structure": "a measured one from the Crystallography Open Database"}, "values": {"highest_mode_slope_cm-1_per_GPa": 4.0, "highest_mode_gruneisen_parameter": 0.44, "least_gruneisen_parameter_of_modes_from_50_cm-1": null, "modes": [{"frequency_cm-1": 59, "symmetry": "B3g", "allowed_in": "Raman", "gruneisen_parameter": 3.4, "slope_cm-1_per_GPa": 2.0, "kinetic_energy_and_motion": "Nb 65%, O 33%"}, {"frequency_cm-1": 61, "symmetry": "Ag", "allowed_in": "Raman", "gruneisen_parameter": 3.6, "slope_cm-1_per_GPa": 2.2, "kinetic_energy_and_motion": "Nb 64%, O 32%"}, {"frequency_cm-1": 84, "symmetry": "Au", "allowed_in": "neither Raman nor infrared", "gruneisen_parameter": 2.0, "slope_cm-1_per_GPa": 1.7, "kinetic_energy_and_motion": "Nb 50%, O 26%, Ca 24%"}, {"frequency_cm-1": 101, "symmetry": "B2g", "allowed_in": "Raman", "gruneisen_parameter": null, "slope_cm-1_per_GPa": null, "kinetic_energy_and_motion": "Nb 47%, O 43%"}, {"frequency_cm-1": 108, "symmetry": "B3u", "allowed_in": "infrared", "gruneisen_parameter": -0.1, "slope_cm-1_per_GPa": -0.1, "kinetic_energy_and_motion": "O 47%, Nb 35%, Ca 18%"}, {"frequency_cm-1": 117, "symmetry": "B1g", "allowed_in": "Raman", "gruneisen_parameter": 2.6, "slope_cm-1_per_GPa": 3.0, "kinetic_energy_and_motion": "Nb 64%, O 35%"}, {"frequency_cm-1": 126, "symmetry": "B2g", "allowed_in": "Raman", "gruneisen_parameter": 2.0, "slope_cm-1_per_GPa": 2.5, "kinetic_energy_and_motion": "Nb 63%, O 25%"}, {"frequency_cm-1": 129, "symmetry": "Ag", "allowed_in": "Raman", "gruneisen_parameter": null, "slope_cm-1_per_GPa": null, "kinetic_energy_and_motion": "Nb 44%, O 34%, Ca 22%"}, {"frequency_cm-1": 130, "symmetry": "B3u", "allowed_in": "infrared", "gruneisen_parameter": null, "slope_cm-1_per_GPa": null, "kinetic_energy_and_motion": "O 55%, Ca 40%"}, {"frequency_cm-1": 133, "symmetry": "B3g", "allowed_in": "Raman", "gruneisen_parameter": 1.8, "slope_cm-1_per_GPa": 2.3, "kinetic_energy_and_motion": "Nb 55%, O 32%"}, {"frequency_cm-1": 138, "symmetry": "B2u", "allowed_in": "infrared", "gruneisen_parameter": 1.8, "slope_cm-1_per_GPa": 2.5, "kinetic_energy_and_motion": "Nb 78%"}, {"frequency_cm-1": 144, "symmetry": "B1u", "allowed_in": "infrared", "gruneisen_parameter": null, "slope_cm-1_per_GPa": null, "kinetic_energy_and_motion": "O 60%, Ca 32%"}, {"frequency_cm-1": 153, "symmetry": "B1u", "allowed_in": "infrared", "gruneisen_parameter": 0.3, "slope_cm-1_per_GPa": 0.5, "kinetic_energy_and_motion": "O 51%, Nb 46%"}, {"frequency_cm-1": 158, "symmetry": "B2u", "allowed_in": "infrared", "gruneisen_parameter": 0.7, "slope_cm-1_per_GPa": 1.0, "kinetic_energy_and_motion": "O 44%, Ca 43%"}, {"frequency_cm-1": 158, "symmetry": "B1g", "allowed_in": "Raman", "gruneisen_parameter": 0.8, "slope_cm-1_per_GPa": 1.2, "kinetic_energy_and_motion": "Ca 39%, O 32%, Nb 30%"}, {"frequency_cm-1": 163, "symmetry": "B3g", "allowed_in": "Raman", "gruneisen_parameter": 1.5, "slope_cm-1_per_GPa": 2.4, "kinetic_energy_and_motion": "O 46%, Nb 38%, Ca 16%"}, {"frequency_cm-1": 167, "symmetry": "Au", "allowed_in": "neither Raman nor infrared", "gruneisen_parameter": 2.9, "slope_cm-1_per_GPa": 4.8, "kinetic_energy_and_motion": "Ca 53%, Nb 25%, O 23%"}, {"frequency_cm-1": 175, "symmetry": "B1u", "allowed_in": "infrared", "gruneisen_parameter": 1.09, "slope_cm-1_per_GPa": 1.9, "kinetic_energy_and_motion": "O 44%, Nb 38%, Ca 18%"}, {"frequency_cm-1": 181, "symmetry": "B1g", "allowed_in": "Raman", "gruneisen_parameter": 1.55, "slope_cm-1_per_GPa": 2.8, "kinetic_energy_and_motion": "Nb 47%, Ca 35%, O 18%"}, {"frequency_cm-1": 185, "symmetry": "Au", "allowed_in": "neither Raman nor infrared", "gruneisen_parameter": 0.19, "slope_cm-1_per_GPa": 0.3, "kinetic_energy_and_motion": "Nb 61%, O 30%"}, {"frequency_cm-1": 185, "symmetry": "B2u", "allowed_in": "infrared", "gruneisen_parameter": null, "slope_cm-1_per_GPa": null, "kinetic_energy_and_motion": "O 59%, Nb 21%, Ca 20%"}, {"frequency_cm-1": 195, "symmetry": "B3g", "allowed_in": "Raman", "gruneisen_parameter": 0.63, "slope_cm-1_per_GPa": 1.2, "kinetic_energy_and_motion": "O 39%, Ca 34%, Nb 27%"}, {"frequency_cm-1": 195, "symmetry": "Ag", "allowed_in": "Raman", "gruneisen_parameter": -0.46, "slope_cm-1_per_GPa": -0.9, "kinetic_energy_and_motion": "O 80%, Nb 20%"}, {"frequency_cm-1": 196, "symmetry": "B2g", "allowed_in": "Raman", "gruneisen_parameter": 0.78, "slope_cm-1_per_GPa": 1.5, "kinetic_energy_and_motion": "Nb 41%, O 37%, Ca 22%"}, {"frequency_cm-1": 204, "symmetry": "B3g", "allowed_in": "Raman", "gruneisen_parameter": 1.96, "slope_cm-1_per_GPa": 4.0, "kinetic_energy_and_motion": "Ca 75%"}, {"frequency_cm-1": 204, "symmetry": "B1g", "allowed_in": "Raman", "gruneisen_parameter": 1.28, "slope_cm-1_per_GPa": 2.6, "kinetic_energy_and_motion": "Ca 50%, Nb 28%, O 22%"}, {"frequency_cm-1": 206, "symmetry": "B3u", "allowed_in": "infrared", "gruneisen_parameter": 2.46, "slope_cm-1_per_GPa": 5.1, "kinetic_energy_and_motion": "Nb 58%, O 39%"}, {"frequency_cm-1": 214, "symmetry": "B3u", "allowed_in": "infrared", "gruneisen_parameter": 0.31, "slope_cm-1_per_GPa": 0.7, "kinetic_energy_and_motion": "O 61%, Ca 32%"}, {"frequency_cm-1": 216, "symmetry": "Au", "allowed_in": "neither Raman nor infrared", "gruneisen_parameter": 0.29, "slope_cm-1_per_GPa": 0.6, "kinetic_energy_and_motion": "Nb 51%, O 41%"}, {"frequency_cm-1": 218, "symmetry": "B2g", "allowed_in": "Raman", "gruneisen_parameter": 1.48, "slope_cm-1_per_GPa": 3.2, "kinetic_energy_and_motion": "O 49%, Nb 42%"}, {"frequency_cm-1": 221, "symmetry": "Ag", "allowed_in": "Raman", "gruneisen_parameter": 1.26, "slope_cm-1_per_GPa": 2.8, "kinetic_energy_and_motion": "Nb 39%, Ca 36%, O 25%"}, {"frequency_cm-1": 224, "symmetry": "B1u", "allowed_in": "infrared", "gruneisen_parameter": -0.51, "slope_cm-1_per_GPa": -1.1, "kinetic_energy_and_motion": "O 65%, Nb 21%"}, {"frequency_cm-1": 232, "symmetry": "Ag", "allowed_in": "Raman", "gruneisen_parameter": 0.59, "slope_cm-1_per_GPa": 1.4, "kinetic_energy_and_motion": "O 74%, Nb 25%"}, {"frequency_cm-1": 234, "symmetry": "B1u", "allowed_in": "infrared", "gruneisen_parameter": 0.02, "slope_cm-1_per_GPa": 0.0, "kinetic_energy_and_motion": "O 43%, Nb 32%, Ca 25%"}, {"frequency_cm-1": 235, "symmetry": "B3u", "allowed_in": "infrared", "gruneisen_parameter": -0.15, "slope_cm-1_per_GPa": -0.4, "kinetic_energy_and_motion": "Nb 57%, Ca 25%, O 18%"}, {"frequency_cm-1": 239, "symmetry": "Ag", "allowed_in": "Raman", "gruneisen_parameter": -0.11, "slope_cm-1_per_GPa": -0.3, "kinetic_energy_and_motion": "O 66%, Ca 22%"}, {"frequency_cm-1": 243, "symmetry": "B2g", "allowed_in": "Raman", "gruneisen_parameter": -0.52, "slope_cm-1_per_GPa": -1.3, "kinetic_energy_and_motion": "O 54%, Nb 34%"}, {"frequency_cm-1": 244, "symmetry": "B2u", "allowed_in": "infrared", "gruneisen_parameter": 1.98, "slope_cm-1_per_GPa": 4.8, "kinetic_energy_and_motion": "O 49%, Nb 45%"}, {"frequency_cm-1": 247, "symmetry": "B1g", "allowed_in": "Raman", "gruneisen_parameter": 0.37, "slope_cm-1_per_GPa": 0.9, "kinetic_energy_and_motion": "O 75%, Ca 17%"}, {"frequency_cm-1": 252, "symmetry": "B1u", "allowed_in": "infrared", "gruneisen_parameter": 1.83, "slope_cm-1_per_GPa": 4.6, "kinetic_energy_and_motion": "O 59%, Ca 36%"}, {"frequency_cm-1": 255, "symmetry": "Au", "allowed_in": "neither Raman nor infrared", "gruneisen_parameter": -0.25, "slope_cm-1_per_GPa": -0.6, "kinetic_energy_and_motion": "O 60%, Nb 39%"}, {"frequency_cm-1": 256, "symmetry": "B1g", "allowed_in": "Raman", "gruneisen_parameter": 0.21, "slope_cm-1_per_GPa": 0.6, "kinetic_energy_and_motion": "Nb 58%, Ca 26%, O 16%"}, {"frequency_cm-1": 262, "symmetry": "B2g", "allowed_in": "Raman", "gruneisen_parameter": 0.7, "slope_cm-1_per_GPa": 1.8, "kinetic_energy_and_motion": "O 60%, Ca 32%"}, {"frequency_cm-1": 265, "symmetry": "B3g", "allowed_in": "Raman", "gruneisen_parameter": 0.51, "slope_cm-1_per_GPa": 1.4, "kinetic_energy_and_motion": "O 94%"}, {"frequency_cm-1": 266, "symmetry": "B1u", "allowed_in": "infrared", "gruneisen_parameter": 0.94, "slope_cm-1_per_GPa": 2.5, "kinetic_energy_and_motion": "O 79%, Nb 21%"}, {"frequency_cm-1": 277, "symmetry": "B2u", "allowed_in": "infrared", "gruneisen_parameter": 0.5, "slope_cm-1_per_GPa": 1.4, "kinetic_energy_and_motion": "O 96%"}, {"frequency_cm-1": 282, "symmetry": "B3u", "allowed_in": "infrared", "gruneisen_parameter": 0.69, "slope_cm-1_per_GPa": 1.9, "kinetic_energy_and_motion": "O 47%, Ca 47%"}, {"frequency_cm-1": 282, "symmetry": "Ag", "allowed_in": "Raman", "gruneisen_parameter": 0.58, "slope_cm-1_per_GPa": 1.6, "kinetic_energy_and_motion": "O 73%"}, {"frequency_cm-1": 287, "symmetry": "B1g", "allowed_in": "Raman", "gruneisen_parameter": 0.97, "slope_cm-1_per_GPa": 2.8, "kinetic_energy_and_motion": "O 82%"}, {"frequency_cm-1": 289, "symmetry": "B3g", "allowed_in": "Raman", "gruneisen_parameter": 1.7, "slope_cm-1_per_GPa": 4.9, "kinetic_energy_and_motion": "Ca 46%, O 38%, Nb 16%"}, {"frequency_cm-1": 291, "symmetry": "Ag", "allowed_in": "Raman", "gruneisen_parameter": 1.12, "slope_cm-1_per_GPa": 3.3, "kinetic_energy_and_motion": "O 70%, Nb 29%"}, {"frequency_cm-1": 291, "symmetry": "Au", "allowed_in": "neither Raman nor infrared", "gruneisen_parameter": 0.36, "slope_cm-1_per_GPa": 1.0, "kinetic_energy_and_motion": "O 93%"}, {"frequency_cm-1": 309, "symmetry": "B3u", "allowed_in": "infrared", "gruneisen_parameter": 0.61, "slope_cm-1_per_GPa": 1.9, "kinetic_energy_and_motion": "O 68%, Nb 19%"}, {"frequency_cm-1": 312, "symmetry": "Au", "allowed_in": "neither Raman nor infrared", "gruneisen_parameter": 0.94, "slope_cm-1_per_GPa": 2.9, "kinetic_energy_and_motion": "O 70%, Nb 30%"}, {"frequency_cm-1": 312, "symmetry": "B2g", "allowed_in": "Raman", "gruneisen_parameter": 0.13, "slope_cm-1_per_GPa": 0.4, "kinetic_energy_and_motion": "O 88%"}, {"frequency_cm-1": 323, "symmetry": "B2u", "allowed_in": "infrared", "gruneisen_parameter": -0.2, "slope_cm-1_per_GPa": -0.7, "kinetic_energy_and_motion": "O 83%, Nb 16%"}, {"frequency_cm-1": 336, "symmetry": "B3g", "allowed_in": "Raman", "gruneisen_parameter": 0.45, "slope_cm-1_per_GPa": 1.5, "kinetic_energy_and_motion": "O 77%, Nb 20%"}, {"frequency_cm-1": 344, "symmetry": "B1g", "allowed_in": "Raman", "gruneisen_parameter": 1.32, "slope_cm-1_per_GPa": 4.5, "kinetic_energy_and_motion": "O 65%, Ca 20%"}, {"frequency_cm-1": 350, "symmetry": "B3u", "allowed_in": "infrared", "gruneisen_parameter": 0.25, "slope_cm-1_per_GPa": 0.9, "kinetic_energy_and_motion": "O 92%"}, {"frequency_cm-1": 351, "symmetry": "B1u", "allowed_in": "infrared", "gruneisen_parameter": 0.88, "slope_cm-1_per_GPa": 3.1, "kinetic_energy_and_motion": "Ca 48%, O 30%, Nb 22%"}, {"frequency_cm-1": 354, "symmetry": "B2g", "allowed_in": "Raman", "gruneisen_parameter": 0.32, "slope_cm-1_per_GPa": 1.1, "kinetic_energy_and_motion": "O 96%"}, {"frequency_cm-1": 365, "symmetry": "B3g", "allowed_in": "Raman", "gruneisen_parameter": 1.61, "slope_cm-1_per_GPa": 5.9, "kinetic_energy_and_motion": "O 90%"}, {"frequency_cm-1": 373, "symmetry": "B1g", "allowed_in": "Raman", "gruneisen_parameter": 1.47, "slope_cm-1_per_GPa": 5.5, "kinetic_energy_and_motion": "O 88%"}, {"frequency_cm-1": 377, "symmetry": "B2u", "allowed_in": "infrared", "gruneisen_parameter": 1.28, "slope_cm-1_per_GPa": 4.8, "kinetic_energy_and_motion": "O 88%"}, {"frequency_cm-1": 381, "symmetry": "Au", "allowed_in": "neither Raman nor infrared", "gruneisen_parameter": 1.66, "slope_cm-1_per_GPa": 6.3, "kinetic_energy_and_motion": "O 90%"}, {"frequency_cm-1": 385, "symmetry": "B1u", "allowed_in": "infrared", "gruneisen_parameter": 0.53, "slope_cm-1_per_GPa": 2.1, "kinetic_energy_and_motion": "O 80%, Nb 16%"}, {"frequency_cm-1": 386, "symmetry": "Ag", "allowed_in": "Raman", "gruneisen_parameter": 0.43, "slope_cm-1_per_GPa": 1.7, "kinetic_energy_and_motion": "O 80%, Nb 18%"}, {"frequency_cm-1": 422, "symmetry": "B1g", "allowed_in": "Raman", "gruneisen_parameter": 1.32, "slope_cm-1_per_GPa": 5.6, "kinetic_energy_and_motion": "O 100%"}, {"frequency_cm-1": 429, "symmetry": "B3g", "allowed_in": "Raman", "gruneisen_parameter": 0.71, "slope_cm-1_per_GPa": 3.0, "kinetic_energy_and_motion": "O 83%, Nb 17%"}, {"frequency_cm-1": 430, "symmetry": "B2u", "allowed_in": "infrared", "gruneisen_parameter": 0.69, "slope_cm-1_per_GPa": 3.0, "kinetic_energy_and_motion": "O 71%, Nb 28%"}, {"frequency_cm-1": 430, "symmetry": "Au", "allowed_in": "neither Raman nor infrared", "gruneisen_parameter": 1.18, "slope_cm-1_per_GPa": 5.1, "kinetic_energy_and_motion": "O 98%"}, {"frequency_cm-1": 440, "symmetry": "B3u", "allowed_in": "infrared", "gruneisen_parameter": 1.0, "slope_cm-1_per_GPa": 4.4, "kinetic_energy_and_motion": "O 86%; stretches Nb–O"}, {"frequency_cm-1": 447, "symmetry": "B2g", "allowed_in": "Raman", "gruneisen_parameter": 0.95, "slope_cm-1_per_GPa": 4.3, "kinetic_energy_and_motion": "O 86%; stretches Nb–O"}, {"frequency_cm-1": 448, "symmetry": "B3g", "allowed_in": "Raman", "gruneisen_parameter": 0.66, "slope_cm-1_per_GPa": 2.9, "kinetic_energy_and_motion": "O 79%, Nb 21%; stretches Nb–O"}, {"frequency_cm-1": 457, "symmetry": "B2u", "allowed_in": "infrared", "gruneisen_parameter": 0.78, "slope_cm-1_per_GPa": 3.6, "kinetic_energy_and_motion": "O 91%; stretches Nb–O"}, {"frequency_cm-1": 477, "symmetry": "B3u", "allowed_in": "infrared", "gruneisen_parameter": 0.58, "slope_cm-1_per_GPa": 2.8, "kinetic_energy_and_motion": "O 95%; stretches Nb–O"}, {"frequency_cm-1": 481, "symmetry": "Ag", "allowed_in": "Raman", "gruneisen_parameter": 0.47, "slope_cm-1_per_GPa": 2.3, "kinetic_energy_and_motion": "O 98%; stretches Nb–O"}, {"frequency_cm-1": 489, "symmetry": "B1g", "allowed_in": "Raman", "gruneisen_parameter": 0.72, "slope_cm-1_per_GPa": 3.5, "kinetic_energy_and_motion": "O 92%; stretches Nb–O"}, {"frequency_cm-1": 489, "symmetry": "B1u", "allowed_in": "infrared", "gruneisen_parameter": 0.49, "slope_cm-1_per_GPa": 2.4, "kinetic_energy_and_motion": "O 92%; stretches Nb–O"}, {"frequency_cm-1": 490, "symmetry": "B2g", "allowed_in": "Raman", "gruneisen_parameter": 0.46, "slope_cm-1_per_GPa": 2.2, "kinetic_energy_and_motion": "O 99%; stretches Nb–O"}, {"frequency_cm-1": 494, "symmetry": "Au", "allowed_in": "neither Raman nor infrared", "gruneisen_parameter": 0.59, "slope_cm-1_per_GPa": 2.9, "kinetic_energy_and_motion": "O 93%; stretches Nb–O"}, {"frequency_cm-1": 529, "symmetry": "B1u", "allowed_in": "infrared", "gruneisen_parameter": 0.73, "slope_cm-1_per_GPa": 3.9, "kinetic_energy_and_motion": "O 95%; stretches Nb–O"}, {"frequency_cm-1": 532, "symmetry": "Ag", "allowed_in": "Raman", "gruneisen_parameter": 0.75, "slope_cm-1_per_GPa": 4.0, "kinetic_energy_and_motion": "O 95%; stretches Nb–O"}, {"frequency_cm-1": 577, "symmetry": "B3u", "allowed_in": "infrared", "gruneisen_parameter": 0.63, "slope_cm-1_per_GPa": 3.6, "kinetic_energy_and_motion": "O 85%; stretches Nb–O"}, {"frequency_cm-1": 593, "symmetry": "B1g", "allowed_in": "Raman", "gruneisen_parameter": 0.93, "slope_cm-1_per_GPa": 5.5, "kinetic_energy_and_motion": "O 93%; stretches Nb–O"}, {"frequency_cm-1": 596, "symmetry": "Au", "allowed_in": "neither Raman nor infrared", "gruneisen_parameter": 0.91, "slope_cm-1_per_GPa": 5.4, "kinetic_energy_and_motion": "O 94%; stretches Nb–O"}, {"frequency_cm-1": 616, "symmetry": "B2u", "allowed_in": "infrared", "gruneisen_parameter": 0.95, "slope_cm-1_per_GPa": 5.9, "kinetic_energy_and_motion": "O 98%; stretches Nb–O"}, {"frequency_cm-1": 619, "symmetry": "B3g", "allowed_in": "Raman", "gruneisen_parameter": 1.1, "slope_cm-1_per_GPa": 6.8, "kinetic_energy_and_motion": "O 98%; stretches Nb–O"}, {"frequency_cm-1": 633, "symmetry": "B2g", "allowed_in": "Raman", "gruneisen_parameter": 0.86, "slope_cm-1_per_GPa": 5.4, "kinetic_energy_and_motion": "O 87%; stretches Nb–O"}, {"frequency_cm-1": 648, "symmetry": "B1u", "allowed_in": "infrared", "gruneisen_parameter": 0.79, "slope_cm-1_per_GPa": 5.2, "kinetic_energy_and_motion": "O 86%; stretches Nb–O"}, {"frequency_cm-1": 662, "symmetry": "Ag", "allowed_in": "Raman", "gruneisen_parameter": 0.84, "slope_cm-1_per_GPa": 5.5, "kinetic_energy_and_motion": "O 86%; stretches Nb–O"}, {"frequency_cm-1": 701, "symmetry": "Au", "allowed_in": "neither Raman nor infrared", "gruneisen_parameter": 0.58, "slope_cm-1_per_GPa": 4.1, "kinetic_energy_and_motion": "O 90%; stretches Nb–O"}, {"frequency_cm-1": 705, "symmetry": "B1g", "allowed_in": "Raman", "gruneisen_parameter": 0.75, "slope_cm-1_per_GPa": 5.3, "kinetic_energy_and_motion": "O 90%; stretches Nb–O"}, {"frequency_cm-1": 736, "symmetry": "B2u", "allowed_in": "infrared", "gruneisen_parameter": 0.4, "slope_cm-1_per_GPa": 2.9, "kinetic_energy_and_motion": "O 86%; stretches Nb–O"}, {"frequency_cm-1": 739, "symmetry": "B3g", "allowed_in": "Raman", "gruneisen_parameter": 0.54, "slope_cm-1_per_GPa": 4.0, "kinetic_energy_and_motion": "O 87%; stretches Nb–O"}, {"frequency_cm-1": 740, "symmetry": "B3u", "allowed_in": "infrared", "gruneisen_parameter": 0.69, "slope_cm-1_per_GPa": 5.1, "kinetic_energy_and_motion": "O 85%; stretches Nb–O"}, {"frequency_cm-1": 833, "symmetry": "Au", "allowed_in": "neither Raman nor infrared", "gruneisen_parameter": 0.48, "slope_cm-1_per_GPa": 4.0, "kinetic_energy_and_motion": "O 93%; stretches Nb–O"}, {"frequency_cm-1": 843, "symmetry": "B1g", "allowed_in": "Raman", "gruneisen_parameter": 0.58, "slope_cm-1_per_GPa": 4.9, "kinetic_energy_and_motion": "O 93%; stretches Nb–O"}, {"frequency_cm-1": 844, "symmetry": "B2g", "allowed_in": "Raman", "gruneisen_parameter": 0.5, "slope_cm-1_per_GPa": 4.2, "kinetic_energy_and_motion": "O 91%; stretches Nb–O"}, {"frequency_cm-1": 846, "symmetry": "B2u", "allowed_in": "infrared", "gruneisen_parameter": 0.44, "slope_cm-1_per_GPa": 3.8, "kinetic_energy_and_motion": "O 95%; stretches Nb–O"}, {"frequency_cm-1": 853, "symmetry": "B3g", "allowed_in": "Raman", "gruneisen_parameter": 0.53, "slope_cm-1_per_GPa": 4.5, "kinetic_energy_and_motion": "O 95%; stretches Nb–O"}, {"frequency_cm-1": 865, "symmetry": "B3u", "allowed_in": "infrared", "gruneisen_parameter": 0.47, "slope_cm-1_per_GPa": 4.1, "kinetic_energy_and_motion": "O 93%; stretches Nb–O"}, {"frequency_cm-1": 895, "symmetry": "B1u", "allowed_in": "infrared", "gruneisen_parameter": 0.43, "slope_cm-1_per_GPa": 3.9, "kinetic_energy_and_motion": "O 85%; stretches Nb–O"}, {"frequency_cm-1": 904, "symmetry": "Ag", "allowed_in": "Raman", "gruneisen_parameter": 0.44, "slope_cm-1_per_GPa": 4.0, "kinetic_energy_and_motion": "O 86%; stretches Nb–O"}, {"frequency_cm-1": 907, "symmetry": "B2g", "allowed_in": "Raman", "gruneisen_parameter": 0.44, "slope_cm-1_per_GPa": 4.0, "kinetic_energy_and_motion": "O 85%, Nb 15%; stretches Nb–O"}], "bulk_modulus_GPa": 100, "percent_change_of_axes_for_1_percent_of_volume": {"a": 0.2, "b": 0.65, "c": 0.16}}, "measured": ["The measured highest Raman-active phonon that isn't an LO mode is 904 cm⁻¹, at room temperature, by Raman scattering, on a nanopowder (Mathai et al., Advances in Condensed Matter Physics, 2014).", "A measured frequency includes anharmonicity, which a harmonic one leaves out, and a mode that the measurement doesn't see can lie higher."], "ground_state": {"method": "r²SCAN", "program": "dft", "energy_above_hull_meV_per_atom": 0, "magnetic_order": "none"}, "notes_on_the_results": {"notes": ["The lines at 101, 129, 130, 144 and 185 cm⁻¹ move too unevenly on the two sides to have a single slope. Squeezing and stretching give Grüneisen parameters of 4.13 and 1.93 at 101 cm⁻¹; 2.26 and 0.92 at 129 cm⁻¹; 3.91 and 1.18 at 130 cm⁻¹; 1.60 and −0.04 at 144 cm⁻¹; 1.72 and 0.79 at 185 cm⁻¹. Any other figure for such a line is the mean of the two sides', and counts as no value.", "A separate calculation of its harmonic spectrum, by frozen waves, found no imaginary mode at its own wavevectors."]}, "run_times": {"this_property": ["r²SCAN relaxation in a fixed cell, 8 runs (36 atoms, 100 k-points): from 19 s (2 steps) to 58 s (6 steps) on 16 vCPUs (AMD EPYC), summing to 5.0 min.", "r²SCAN DFPT Γ-point phonons with their ground state, 3 runs (36 atoms, 24 k-points): 98 s to 2.0 min each on 16 vCPUs (AMD EPYC), summing to 5.3 min.", "Together these used 2.7 vCPU-hours."]}}